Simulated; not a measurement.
{"formula": "C11H10Cl2N4OZn", "space_group": "Fdd2", "property": "refractive index and optical absorption", "method": {"name": "r²SCAN+rVV10 by independent particles, moved to HSE06's gap, without excitons, local fields, phonons or spin–orbit coupling", "program": "dft", "known_error": "In our tests on 54 crystals with direct gaps over 1.2 eV, it missed the refractive index measured below the gap by 3% on average, while Abbe numbers were about a quarter too high, and absorption near the edge was often only half the measured."}, "notes": ["Local fields would lower the index and the absorption most for light polarised perpendicular to its chains.", "Coordinates of k are in the reciprocal axes of the conventional cell.", "The remaining notes are on the crystal's structure and ground state.", "The gap in r²SCAN+rVV10 is typically 20 to 30% too narrow, by our tests."], "structure": {"cell": {"a": 9.725, "b": 17.949, "c": 15.838}, "sites": [["Zn", "8a", 0, 0, 0.0029], ["C", "8a", 0, 0, 0.3195], ["C", "16b", 0.0165, 0.3806, 0.0334], ["C", "16b", 0.0312, 0.1881, 0.5616], ["C", "16b", 0.0355, 0.2781, 0.1293], ["C", "16b", 0.0656, 0.1284, 0.8937], ["C", "16b", 0.1254, 0.4142, 0.0753], ["O", "8a", 0, 0, 0.3967], ["N", "16b", 0.1073, 0.4727, 0.7723], ["N", "16b", 0.1097, 0.0611, 0.9192], ["H", "16b", 0.0186, 0.3475, 0.4294], ["H", "16b", 0.0046, 0.2236, 0.1518], ["H", "16b", 0.0311, 0.0919, 0.48], ["H", "16b", 0.0897, 0.4577, 0.7112], ["H", "16b", 0.0866, 0.2182, 0.8058], ["Cl", "16b", 0.1165, 0.172, 0.3247]], "relaxed_in": "r²SCAN+rVV10", "starting_structure": "a measured one from the Crystallography Open Database"}, "values": {"refractive_index_at_long_wavelengths": 1.72, "electronic_permittivity": 2.96, "refractive_index_at_589_nm": 1.76, "refractive_index_at_589_nm_by_polarisation": {"along a": 1.79, "along b": 1.76, "along c": 1.73}, "birefringence_at_long_wavelengths": 0.036, "birefringence_at_589_nm": 0.052, "abbe_number": 24, "onset_of_direct_absorption_at_1_per_μm_eV": 4.46, "onset_above_band_gap_eV": 0.0, "onset_of_direct_absorption_at_10_per_μm_eV": 4.53, "direct_absorption_at_589_nm_per_μm": 0, "efficiency_of_an_ideal_solar_cell_0.5_μm_thick_by_direct_absorption_percent": 0.0}, "ground_state": {"method": "r²SCAN+rVV10", "program": "dft", "energy_above_hull_meV_per_atom": 191, "magnetic_order": "none"}, "notes_on_the_results": {"notes": ["Every transition is moved up by 0.87 eV, which makes the least direct gap 4.46 eV, as in HSE06. That is also its band gap.", "The transition across r²SCAN+rVV10's least direct gap, at a point near k = (0, 0.6, 0), is weak: its Kane energy 2|p|²/m is 0.06 eV, as a mean over polarisations (0.05 along a, 0.02 along b and 0.12 along c). That is summed over the 2 transitions within about 0.03 eV of the lowest. The first transition at that point whose mean Kane energy is 1 eV or more lies 0.53 eV higher. But absorption is strong just above that gap, so the transition across the least direct gap doesn't describe the edge.", "Up to 11 eV, the mean ε₂, smoothed, has 6 peaks, of which the lowest in energy and the most prominent are 2.8 at 5.1 eV, 2.6 at 5.5 eV, 2.4 at 6.3 eV and 2.2 at 7.5 eV.", "The onsets share the error of HSE06's gap. In our tests on crystals other than halides to which it gave 4 to 6 eV, HSE06 missed 14 measured band gaps by 0.4 eV on average, nearly always too narrow, and 28 edges of absorption by as much, either way."]}, "run_times": {"this_property": ["HSE06 single point with band energies (58 atoms, 2×2×2 k-mesh, bands at 3 k-points): 61 s on 16 vCPUs (AMD EPYC).", "r²SCAN+rVV10 single point with independent-particle optics, 2 runs (58 atoms, 3×3×3 k-mesh): 49 s (1 k-point for the optics, 93 empty bands) and 4.3 min (156 empty bands) on 16 vCPUs (AMD EPYC).", "Together these used 98 vCPU-minutes."]}}